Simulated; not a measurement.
{"formula": "La2NiCu3As4", "space_group": "P-4m2", "property": "electric field gradients and quadrupole couplings", "method": {"name": "r²SCAN", "program": "our DFT code", "known_error": "In our tests on 74 crystals, 83 quadrupole couplings of various elements lay typically 10% from the measured ones, and within 25% four times in five, though small ones can be far off."}, "notes": ["The gradients are for atoms at rest. Vzz is the tensor's principal value of largest size. A coupling is the size of eQVzz/h, for the isotope's tabulated quadrupole moment Q (Stone, IAEA, INDC(NDS)-0833, 2021). A site's number counts its element's sites in the structure's order.", "The gradient at Ni is less sure than the known error says. In our repeats of gradients over 0.3 × 10²¹ V/m² that passed our other checks, our DFT code's and VASP's sizes differed by over a quarter at 17 of 48 sites of Ni and 12 of 44 of Ir, against 4% of all others."], "caution": "Some of these results are doubtful; see the notes after them.", "values": {"sites": {"La": {"Vzz_1e21_V_per_m2": -1.01, "asymmetry": 0.46, "isotope": "139La", "quadrupole_coupling_size_MHz": 5.03, "highest_NQR_line_MHz": 1.05}, "Ni": {"Vzz_1e21_V_per_m2": 0.66, "asymmetry": 0.0, "isotope": "61Ni", "quadrupole_coupling_size_MHz": 2.59, "highest_NQR_line_MHz": 1.3}, "Cu1": {"Vzz_1e21_V_per_m2": 0.71, "asymmetry": 0.0, "Vzz_axis": "along c", "isotope": "63Cu", "quadrupole_coupling_size_MHz": 3.75, "highest_NQR_line_MHz": 1.88}, "Cu2": {"Vzz_1e21_V_per_m2": -1.22, "asymmetry": 0.12, "Vzz_axis": "along c (towards a neighbouring As)", "isotope": "63Cu", "quadrupole_coupling_size_MHz": 6.48, "highest_NQR_line_MHz": 3.25}, "As1": {"Vzz_1e21_V_per_m2": -15.4, "asymmetry": 0.0, "isotope": "75As", "quadrupole_coupling_size_MHz": 115, "highest_NQR_line_MHz": 57.7}, "As2": {"Vzz_1e21_V_per_m2": -15.5, "asymmetry": 0.0, "isotope": "75As", "quadrupole_coupling_size_MHz": 117, "highest_NQR_line_MHz": 58.4}, "As3": {"Vzz_1e21_V_per_m2": -2.88, "asymmetry": 0.35, "isotope": "75As", "quadrupole_coupling_size_MHz": 21.7, "highest_NQR_line_MHz": 11.1}}}, "structure": {"cell": {"a": 4.329, "c": 9.621}, "sites": [["La", "2g", 0, 0.5, 0.2418], ["Ni", "1a", 0, 0, 0], ["Cu", "1b", 0.5, 0.5, 0], ["Cu", "2g", 0, 0.5, 0.6236], ["As", "1c", 0.5, 0.5, 0.5], ["As", "1d", 0, 0, 0.5], ["As", "2g", 0, 0.5, 0.8741]], "relaxed_in": "r²SCAN", "starting_structure": "a calculated one from the Alexandria database"}, "ground_state": {"method": "r²SCAN", "program": "our DFT code", "energy_above_hull_meV_per_atom": 63, "magnetic_order": "none"}, "notes_on_the_results": {"notes": ["At Cu2, a coarser mesh of k-points changes the gradient by 10%.", "By Löwdin's projections, Cu1's d orbitals hold 9.73 electrons, and dxy + dx²−y² − (dxz + dyz)/2 − dz² is +0.01, with z along the axis of Vzz; Cu2's d orbitals hold 9.69 electrons, and dxy + dx²−y² − (dxz + dyz)/2 − dz² is 0.00, with z along the axis of Vzz. These counts move charge from anions to cations, so they compare only between sites with like neighbours, and to about 0.03 electron. A positive imbalance makes Vzz more positive, but uneven p orbitals, which aren't counted, often outweigh it.", "At La, Ni, As1, As2 and As3, a coarser mesh of k-points may change the gradient by up to a quarter, or by 0.04 × 10²¹ V/m² where it is small."]}, "run_times": {"this_property": ["Our DFT code, r²SCAN single point with electric field gradients (10 atoms, 2,250 k-points): 49 s on 16 vCPUs (AMD EPYC).", "Our DFT code, r²SCAN single point with electric field gradients (10 atoms, 1,024 k-points): 81 s on 4 vCPUs (AMD EPYC).", "Our DFT code, r²SCAN single point (10 atoms, 486 k-points): 64 s on 4 vCPUs (AMD EPYC).", "Together these used 23 vCPU-minutes."]}}